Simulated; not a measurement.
{"fragment": "CH2", "formula": "CH2", "covered_by": "SiCl*, 11 in the cell, or 9.4 a nm²", "face": "CoSi(100)", "about": "Part of a network of reactions for the thermal atomic layer deposition of CoSi on itself. The slab was cut from the crystal at rev-vdW-DF2's lattice (a = 4.419 Å), and is 7.5 Å thick, with its lowest 50% of atoms held and Co and Si outermost. In rev-vdW-DF2 it had the lowest surface energy, by only 1 to 3%, of 29 endings of 6 low-index faces that aren't polar, each in its smallest cell, at chemical potentials midway between those of the film's equilibria with its two neighbouring solids. In rev-vdW-DF2's tests of this slab with Cl, CO and an adatom, a finer k-mesh than the energies' moved an energy of adsorption by up to 0.008 eV (0.5%), a wider cell (where the site was the same) by 0.005 eV (0.3%), and more held layers by 0.01 eV (0.7%), where the percentages are of those energies' mean size. The clean slab has no moment in rev-vdW-DF2, but r²SCAN+rVV10 has a magnetic state that is 20 meV an atom lower, which isn't used.", "method": "Plane-wave PAW DFT in our DFT code. rev-vdW-DF2 made the structures and vibrations, from starts that learned potentials proposed, and r²SCAN+rVV10, optB88-vdW and RPBE are single points on those structures. optB88-vdW is close kin to rev-vdW-DF2, so their agreement shows little. RPBE has no dispersion, so it binds large fragments too weakly, to the slab and to each other. A star marks what is adsorbed. Energies are electronic, with no zero-point energy unless they say so. PET-MAD ran with D3 dispersion. The slab is Co48Si48, with its lowest 48 atoms held, in a cell of 1.17 nm² by 25 Å, with a dipole correction. Its k-mesh is 2×2 shifted for structures and 3×3 for energies, which are extrapolated from a Gaussian smearing of 0.2 eV. Each energy had a search for lower electronic states. rev-vdW-DF2's also tested for a magnet, and the other methods have spin only where it found one. In a bond or a structure the slab's atoms are marked (s) and the layer's (l), and z is from the slab's highest atom under the layer alone. Atoms count as bonded within 1.22 times the sum of their covalent radii plus 0.1 Å, and hollows of different stacking aren't told apart. Wavenumbers are with the slab held still, so by the reduced mass the stretch of a bond to one of its atoms is too low, by up to about half where that atom is much the lighter. The layer is held still too, so the stretch of a heavy atom's bond to one of its light atoms can be several times too low. The layer's copies are spectators, and whatever the equation names is added to them. Every structure has that same count, which stay whole on the slab but are arranged anew, and its energy is taken against the layer alone, as its own search arranged it, which needn't be the lowest way. What is added can squeeze the spectators into the rest of a small cell, which can cost more than on a wide face at this coverage. Only a metal atom that is added, bare or in a complex, may bond to spectators, and not if one of its ligands is their like. Any other bond to one counts as another species, and so as another step. Whether such a layer would form, or last at a process's temperature, isn't tested here.", "the_layer_alone_in_rev-vdW-DF2": {"copies_by_their_bonds": {"Si to 2 Co and 3 Si": 5, "Si to 1 Co and 1 Si": 4, "Si to 3 Co and 2 Si": 1, "Si to 1 Co and 2 Si": 1}, "contacts_of_bonding_length_between_copies": {"Si–Si": 8}}, "known_errors": ["Against 9 binding energies of H, O and small molecules on Ru, Rh and Ir, derived from measurements, the mean absolute error was 0.33 eV (29% of the mean size) in rev-vdW-DF2, 0.49 (43%) in r²SCAN+rVV10, 0.33 (29%) in optB88-vdW and 0.29 (25%) in RPBE. In rev-vdW-DF2, all of them were too strong. RPBE's error is mostly that of NH₃ and two alkanes, which it binds too weakly or not at all. In rev-vdW-DF2, 7 differences between them of over 0.2 eV (0.61 on average) were 25% off, and 100% had the right sign. So rev-vdW-DF2 missed our pass mark (0.2 eV and 25%, with differences under 50% off and 85% right in sign). Trends between faces are barely tested. No measured case had a halogen, a precursor or a large ligand, or was on Mo or a compound.", "That check is of clean faces. Among spectators only two values were checked, water's binding among O on Ru and CO's barrier to burning among O on Rh (with 0.44 of a layer, against the measured 0.5), and the mean absolute error was 0.18 eV (20% of the mean size) in rev-vdW-DF2, 0.33 (37%) in r²SCAN+rVV10, 0.18 (21%) in optB88-vdW and 0.27 (30%) in RPBE. These are too few for a pass.", "A lower arrangement may exist. A fragment that is no step's reactant has seldom had such a start.", "Of 161 random states and tops on covered faces, a search twice as long from another seed found one lower by over 0.1 eV for 29 (18%), by 1.12 eV at most, and only a higher one for 25. It found one for 1 of the 2 that had none.", "In 14 random cases with no spin in the narrower cells, VASP's r²SCAN+rVV10 gave the saddles' heights over their two ends within 0.008 eV of this program's on average (1.0% of their mean size), and 0.04 eV at worst."], "search": "The learned potential PET-MAD relaxed 56 starts, and then 32 changes to the lowest. Some were set aside, as a spectator broke up (22 starts); it bonded to a spectator (18 starts); a spectator rose out of contact with the slab (6 starts). Another learned potential relaxed the lowest again. DFT relaxed 3 of the proposed structures.", "reaction": "CH4(g) → CH2* + H2(g)", "its_energy_eV": {"covered": {"rev-vdW-DF2": 1.47, "r²SCAN+rVV10": 1.73, "optB88-vdW": 1.4, "RPBE": 2.1, "range": "0.70 eV, 42% of their mean size (0.33 eV without RPBE)", "signs": "agree"}, "clean": {"rev-vdW-DF2": 0.84, "r²SCAN+rVV10": 0.89, "optB88-vdW": 0.83, "RPBE": 1.21}}, "rise_from_the_clean_face_eV": {"rev-vdW-DF2": 0.63, "r²SCAN+rVV10": 0.85, "optB88-vdW": 0.57, "RPBE": 0.88, "range": "0.31 eV, 42% of their mean size (0.28 eV without RPBE)", "signs": "agree"}, "in_rev-vdW-DF2": {"bonded": "C to 1 Co and 1 Si", "bonded_on_the_clean_face": "C to 1 Co and 1 Si", "bonds_to_the_slab_Å": {"C1–Si(s)": [1.86], "C1–Co(s)": [2.04]}, "own_bonds_Å": {"C1–H2": 1.09, "C1–H3": 1.09}, "bader_charge_e": -0.83, "bader_charges_e": {"C1": -0.96, "H2": 0.06, "H3": 0.07}, "work_function_eV": {"the_layer_alone": 5.47, "with_it": 5.56}, "wavenumbers_cm-1": "259 395 605 708 916 955 1333 3008 3088", "to_the_nearest_spectators_Å": ["H3–Cl(l) 2.38", "C1–Si(l) 2.53", "C1–Si(l) 3.21"], "structure_Å": "C1 0.00 0.00 1.41; H2 -0.39 -0.89 1.92; H3 0.27 0.78 2.12; Si(s) -0.95 0.64 -0.06; Co(s) 1.26 -0.42 -0.14; Cl(l) 0.94 2.94 2.88; Si(l) 2.45 -0.52 1.80; Si(l) -2.66 1.75 1.85"}, "run_times": ["a search for a fragment's layers with the learned potential PET-MAD (132 atoms): 4,840 s on 16 vCPUs (AMD EPYC).", "anneals by molecular dynamics, and relaxations with a learned potential, and not DFT (118 atoms): 111 s on one shared H100.", "relaxations with a learned potential, and not DFT, 2 runs (118 to 121 atoms): 1 to 2 s each on one shared H100.", "rev-vdW-DF2 relaxation of a slab in our DFT code, 8 runs (118 to 121 atoms): 95 to 286 s each on 16 vCPUs (AMD EPYC, Intel Xeon).", "rev-vdW-DF2 single point on a slab in our DFT code, with a search for lower electronic states, 3 runs (118 to 121 atoms): 34 to 759 s each on 16 vCPUs (AMD EPYC, Intel Xeon).", "a search for a fragment's poses with the learned potential PET-MAD (99 atoms): 160 s on 16 vCPUs (AMD EPYC).", "a search for a fragment's poses among spectators with the learned potential PET-MAD (121 atoms): 595 s on 16 vCPUs (Intel Xeon).", "r²SCAN+rVV10 single point on a slab in our DFT code, with a search for lower electronic states, 2 runs (118 to 121 atoms): 224 to 279 s each on 16 vCPUs (AMD EPYC).", "optB88-vdW single point on a slab in our DFT code, with a search for lower electronic states, 2 runs (118 to 121 atoms): 73 to 126 s each on 16 vCPUs (AMD EPYC).", "RPBE single point on a slab in our DFT code, with a search for lower electronic states, 2 runs (118 to 121 atoms): 66 to 67 s each on 16 vCPUs (AMD EPYC).", "rev-vdW-DF2 force constants of an adsorbate by finite differences in our DFT code (121 atoms): 657 s on 16 vCPUs (AMD EPYC)."]}